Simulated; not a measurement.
{"formula": "MnSb2Se4", "space_group": "C2/m", "property": "Mössbauer parameters", "of": {"nucleus": "121Sb"}, "method": {"name": "r²SCAN+rVV10", "program": "dft", "known_error": "In our tests its isomer shifts missed 16 measured ones by 0.5 mm/s on average, and its quadrupole couplings missed 83 measured ones of various elements, three of them Sb's, by 10% in the median."}, "notes": ["The parameters are for atoms at rest. Velocities are for the γ ray of 37.13 keV. The coupling is eQVzz, for the ground level's tabulated quadrupole moment Q of −543 mb (Stone, IAEA, INDC(NDS)-0833, 2021). A site's number counts its element's sites in the structure's order.", "The hyperfine field rests on the calculated magnetic order, leaves out its orbital and dipolar parts, and isn't given as a value. At Sb in Pd₂MnSb it was 15% too large (Phys. Rev. C 13, OSTI 7362589).", "The isomer shift is against InSb, from the density at the nucleus by a straight line that is fitted to the measured shifts of 16 sites. In our tests that line put InSb itself at +0.47 mm/s, and not at zero. How well it ranks similar crystals hasn't been tested.", "Spin–orbit coupling is left out, which can move the gradients at and beside Sb. In our tests it moved some heavy elements' by next to nothing, and Bi's in Bi₂Se₃ by over half.", "The gradients are those of the magnetic state, whose order, uneven filling of the orbitals or slight distortion can give a site a gradient or an asymmetry that the structure's symmetry forbids.", "The remaining notes are on the crystal's structure and ground state.", "A non-collinear magnetic order, of which none was calculated, may be lower.", "Without a U, the gap in r²SCAN+rVV10 of a compound with moments on an open d shell can be several times too narrow.", "r²SCAN+rVV10 can choose the wrong magnetic order, or give one to a crystal that really has none."], "values": {"sites": {"Sb1": {"isomer_shift_mm_per_s": -6.62, "quadrupole_coupling_mm_per_s": 4.01, "Vzz_1e21_V_per_m2": -9.14, "asymmetry": 0.11, "Vzz_axis": "at 38° to its shortest bond (to Se)", "contact_hyperfine_field_T": null}, "Sb2": {"isomer_shift_mm_per_s": -5.95, "quadrupole_coupling_mm_per_s": 7.3, "Vzz_1e21_V_per_m2": -16.6, "asymmetry": 0.06, "Vzz_axis": "at 26° to its shortest bond (to Se)", "contact_hyperfine_field_T": null}}, "mean_isomer_shift_mm_per_s": -6.28}, "structure": {"cell": {"a": 13.204, "b": 3.967, "c": 15.419, "beta": 115.08}, "sites": [["Mn", "2a", 0, 0, 0], ["Mn", "2c", 0, 0, 0.5], ["Sb", "4i", 0.2314, 0, 0.3757], ["Sb", "4i", 0.3565, 0, 0.132], ["Se", "4i", 0.0124, 0, 0.1731], ["Se", "4i", 0.1653, 0, 0.6775], ["Se", "4i", 0.3419, 0, 0.9571], ["Se", "4i", 0.3952, 0, 0.5505]], "relaxed_in": "r²SCAN+rVV10", "starting_structure": "a calculated one from the Materials Project"}, "ground_state": {"method": "r²SCAN+rVV10", "program": "dft", "energy_above_hull_meV_per_atom": 0, "magnetic_order": "antiferromagnetic"}, "notes_on_the_results": {"notes": ["At Sb1 the calculation gives a contact hyperfine field of size 9.0 T.", "At Sb2 the calculation gives a contact hyperfine field of size 10.7 T.", "By Löwdin's projections, Sb1's valence shell holds 1.90 s and 2.47 p electrons, of which the p orbital along the axis of Vzz holds 0.88 electrons, and the two across it 0.80 each on average; Sb2's valence shell holds 1.89 s and 2.49 p electrons, of which the p orbital along the axis of Vzz holds 0.92 electrons, and the two across it 0.79 each on average. These counts move charge from anions to cations, so they compare only between sites with like neighbours, and to about 0.03 electron. In our tests an imbalance of under 0.2 electron followed the gradient poorly. In a few test crystals an s electron was worth about −19 mm/s of shift, and a p electron +1."]}, "run_times": {"this_property": ["r²SCAN+rVV10 single point with electric field gradients (28 atoms, 60 k-points, spin-polarised): 73 s on 16 vCPUs (AMD EPYC).", "r²SCAN+rVV10 single point (28 atoms, 60 k-points, spin-polarised): 83 s on 16 vCPUs (AMD EPYC).", "Together these used 42 vCPU-minutes."]}}